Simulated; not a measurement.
{"formula": "BiSnMoO6", "space_group": "P4_2nm", "property": "effective masses", "method": {"name": "r²SCAN+U without spin–orbit coupling or phonons, as the bare bands' conductivity masses, averaged over each edge's carriers at 300 K", "program": "The DFT code and BoltzTraP2 26.3.1", "known_error": "We have no test on magnets, whose masses depend strongly on the functional and the U."}, "notes": ["A carrier's mass is the harmonic mean over directions.", "The distance to the next band is the least at one k-point, among the states within 0.1 eV of the edge.", "A density-of-states mass is that of one band with both spins which would hold as many carriers.", "Spin–orbit coupling on its heavy atoms can change the masses markedly.", "The moments are held in their order, which a real crystal may have lost at 300 K. Another order, even of nearly the same energy, can halve or double a heavy mass.", "These masses can depend strongly on the U, and with the same U two codes differed by a quarter in one of our tests. Real carriers in such a crystal may hop as small polarons, which are left out.", "The remaining notes are on the crystal's structure and ground state.", "The gap in r²SCAN+U may be too narrow, but a U on Mo or W can also open a gap in a crystal that is really a metal.", "r²SCAN+U can choose the wrong magnetic order, or give one to a crystal that really has none.", "A U can give moments to a compound with one d electron that really has none, as it does the metal SrVO₃, and VO₂, whose ions really pair."], "caution": "Some of these results are doubtful; see the notes after them.", "structure": {"cell": {"a": 4.886, "c": 9.948}, "sites": [["Bi", "2a", 0, 0, 0], ["Sn", "2a", 0, 0, 0.3417], ["Mo", "2a", 0, 0, 0.671], ["O", "4c", 0.1737, 0.1737, 0.5136], ["O", "4c", 0.2048, 0.2048, 0.8279], ["O", "4c", 0.2288, 0.2288, 0.1981]], "relaxed_in": "r²SCAN+U (U = 2.7 eV on Mo)", "starting_structure": "a calculated one from the Alexandria database"}, "values": {"electron_mass_mₑ": 2.7, "electron_masses_by_direction_mₑ": {"in the ab plane": 2.2, "along c": 4.9}, "electron_density_of_states_mass_mₑ": 2.9, "effective_density_of_conduction_states_at_300_K_per_cm3": 1.2e+20, "conduction_bottom_at": "M", "distance_to_the_next_conduction_band_of_its_spin_eV": 0.0, "distance_to_the_conduction_bottom_of_the_other_spin_eV": 0.4, "hole_mass_mₑ": 1.5, "hole_masses_by_direction_mₑ": {"in the ab plane": 3.3, "along c": 0.72}, "hole_density_of_states_mass_mₑ": 1.3, "effective_density_of_valence_states_at_300_K_per_cm3": 3.7e+19, "valence_top_at": "Γ", "distance_to_the_next_valence_band_of_its_spin_eV": 0.89, "distance_to_the_valence_top_of_the_other_spin_eV": 0.63}, "ground_state": {"method": "r²SCAN+U", "program": "dft", "energy_above_hull_meV_per_atom": 120, "magnetic_order": "ferromagnetic"}, "notes_on_the_results": {"notes": ["Two bands of one spin meet at the conduction bottom.", "HSE06 puts the conduction bottom at A, so the electrons' masses may differ from these."]}, "run_times": {"this_property": ["r²SCAN+U single point with band energies, 5 runs (18 atoms, 200 k-points, spin-polarised): from 42 s (bands at 32 k-points) to 3.3 min (bands at 320 k-points) on 16 vCPUs, summing to 11 min.", "BoltzTraP2, band interpolation and Boltzmann transport (18 atoms, 8 bands, 354 irreducible k-points): 6 s on 4 vCPUs (Intel Xeon).", "Together these used 3.0 vCPU-hours."]}}